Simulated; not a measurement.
{"formula": "MgSe", "space_group": "Fm-3m", "property": "self-trapping of a carrier as a small polaron", "of": {"carrier": "hole"}, "method": {"name": "r²SCAN supercell at one k-point, searched from several distortions in PBEsol, with the carrier's self-interaction avoided by taking its energy from an orbital of the distorted, neutral cell and its forces from a run with a twentieth of it, and corrected for the cell's size", "program": "VASP 6.6.1, with our DFT code for the permittivities, and pydefect 0.10.1 for the correction", "known_error": "In 34 cases in oxides and halides, of which only three were free holes, it agreed with measurement on whether a carrier traps itself."}, "notes": ["A starting distortion around a single atom was calculated for Se, and for no other element.", "The remaining notes are on the crystal's structure and ground state.", "A real form can lie above another if it is made at high pressure or temperature. DFT can also misrank two forms, as r²SCAN puts rutile above anatase, and hcp Co above bcc.", "The gap in r²SCAN is typically 20 to 30% too narrow, by our tests."], "structure": {"cell": {"a": 5.473}, "sites": [["Mg", "4a", 0, 0, 0], ["Se", "4b", 0.5, 0.5, 0.5]], "relaxed_in": "r²SCAN", "starting_structure": "a measured one from the Crystallography Open Database"}, "values": {"trapping_energy_eV": 0.0}, "ground_state": {"method": "r²SCAN", "program": "our DFT code", "energy_above_hull_meV_per_atom": 11, "magnetic_order": "none"}, "notes_on_the_results": {"notes": ["The supercell has 54 atoms, and its images lie 11.6 Å apart. In that cell, at one mean-value k-point, away from Γ, VASP relaxed two starting distortions with PBEsol, in which none bound the hole, and then the likeliest that hadn't stayed localised with r²SCAN. In r²SCAN, at that k-point, the undistorted cell's highest filled orbital is 95% on Se and 5% on Mg, counting only what lies within spheres about the atoms.", "No self-trapped hole was found. Held on a pair of Se that were 3.87 Å apart, it costs 0.4 eV more than a free one in PBEsol. From the likeliest other starting structure it spread too far to count as localised in both functionals, even when the forces that it exerts on the atoms were artificially increased. So the trapping energy is given as 0. A large polaron, wider than the cell, isn't ruled out.", "The remaining notes are on the crystal's structure and ground state.", "The crystal lies 11 meV per atom above another structure of this formula, one from the Materials Project in space group P6_3mc."]}, "run_times": {"this_property": ["Our DFT code, r²SCAN single point (2 atoms, 6×6×6 k-mesh): 4 s on 4 vCPUs (AMD EPYC).", "Our DFT code, r²SCAN DFPT Γ-point phonons, permittivity and Born charges with their ground state (2 atoms, 6×6×6 k-mesh, further k-points of its own for the field's response): 9 s on 4 vCPUs (Intel Xeon).", "pydefect, finite-size charge corrections, 3 runs: 3 to 4 s each on 4 vCPUs (AMD EPYC), summing to 11 s."]}}